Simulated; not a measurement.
{"formula": "BaSrFe4O8", "space_group": "P-31m", "property": "lattice thermal conductivity", "of": {"temperature_K": 300}, "method": {"name": "the phonons' Boltzmann equation with three-phonon, four-phonon and isotope scattering but none by spins, and wave-like tunnelling between branches, on forces from r²SCAN+U", "program": "The DFT code, phono3py 4.13 and FourPhonon 1.3, with our own scripts for the force constants", "known_error": "In our test of r²SCAN near 300 K on 7 crystals with such strongly damped phonons, it was typically a factor of 1.4 from the measured value, and mostly too low. None of those was a metal or a magnet, or held hydrogen."}, "notes": ["The conductivity is a mean over directions, for the perfect lattice as it is at 0 K, whether or not that survives to this temperature.", "The force constants were fitted to the forces in 86 randomly displaced supercells, with Born charges found by perturbation theory with PBEsol+U, on the crystal as relaxed in that, with a U of 3.5 eV on Fe.", "The forces are those of the antiferromagnetic state that was calculated, at 0 K. Heat that the spins carry is left out, and so is their scattering of phonons. That scattering would lower the lattice's part, above all where the spins are disordered. In our test at 300 K, MnF₂, MnO and MnTe, and NiO and Fe₂O₃ with a U, came out at 0.7 to 1.4 times their measured conductivities, but Cr₂O₃ at 3.4 times.", "The strongest bonds set the cubic forces' share, which says little of a loosely held atom.", "The carriers' medians are weighted by the heat that each mode carries, and that of the free path needn't be the product of the other two. These medians follow whichever modes still carry the heat, so more scattering can raise them.", "Branches are counted from the lowest at each wavevector.", "The phonons' mesh has 567 wavevectors, and a listed mode's share of the heat is that of all its equivalent wavevectors together. The modes nearest Γ also stand for the longer waves that the mesh misses, so their shares, and those of the lowest frequencies, depend on the mesh. The four-phonon rates are sampled at random, so the lifetime and share of a mode that is scattered mostly that way can be far off.", "Tunnelling between branches is in the conductivity, and is left out of the shares of the heat and of the medians.", "The grains' walls are taken to scatter every phonon. The values by axis within one grain have the bulk crystal's tunnelling.", "An element's sites are numbered in the order in which the structure lists them.", "The heat capacity and the diffusivity too are the vibrations' alone.", "Wavevectors q are in the reciprocal axes of the conventional cell.", "The remaining notes are on the crystal's structure and ground state.", "In our tests on oxides, the gap in r²SCAN with a U missed measured ones by 0.5 eV on average, and was about as often too wide as too narrow.", "r²SCAN+U can choose the wrong magnetic order, or give one to a crystal that really has none."], "caution": "Some of these results are doubtful; see the notes after them.", "structure": {"cell": {"a": 5.457, "c": 8.084}, "sites": [["Ba", "1a", 0, 0, 0], ["Sr", "1b", 0, 0, 0.5], ["Fe", "4h", "1/3", "2/3", 0.2283], ["O", "2c", "1/3", "2/3", 0], ["O", "6k", 0.3389, 0, 0.2902]], "relaxed_in": "r²SCAN+U (U = 2.5 eV on Fe)", "starting_structure": "a measured one from the Crystallography Open Database"}, "values": {"conductivity_W_per_m_K": 1.4, "conductivity_by_axis_W_per_m_K": {"a": 1.5, "b": 1.5, "c": 1.2}, "isotopically_pure_conductivity_W_per_m_K": 1.4, "conductivity_in_100_nm_grains_W_per_m_K": 1.3, "conductivity_by_axis_within_one_100_nm_grain_W_per_m_K": {"a": 1.4, "b": 1.4, "c": 1.1}, "frequency_below_which_heat_is_carried_in_100_nm_grains_cm-1": {"50%": 90, "90%": 278}, "percent_of_heat_by_the_lowest_three_branches_in_100_nm_grains": 42, "lattice_thermal_diffusivity_mm2_per_s": 0.64, "isochoric_heat_capacity_MJ_per_m3_K": 2.2, "heat_carriers": {"median_free_path_nm": 2.7, "median_speed_km_per_s": 2.1, "median_lifetime_ps": 1.4, "percent_of_heat_capacity_that_carries_half_the_heat": 2.0}, "frequency_below_which_heat_is_carried_cm-1": {"50%": 70, "90%": 267}, "percent_of_heat_by_frequency_cm-1": {"0 to 100": 59, "100 to 200": 20, "200 to 300": 13, "300 to 400": 0, "400 to 500": 1, "500 to 600": 3, "over 600": 4}, "percent_of_heat_by_branch": {"1": 12, "2": 26, "3": 10, "4": 3, "5": 3, "6": 3, "7 to 42": 43}, "modes_that_carry_the_most_heat": [{"branch": 2, "at": "q = (1/9, 0, 1/7)", "equivalent_wavevectors": 12, "frequency_cm-1": 27, "speed_km_per_s": 2.6, "lifetime_ps": 16, "percent_of_heat": 6.8}, {"branch": 2, "at": "q = (1/9, 0, 0)", "equivalent_wavevectors": 6, "frequency_cm-1": 23, "speed_km_per_s": 2.9, "lifetime_ps": 19, "percent_of_heat": 6.4}, {"branch": 3, "at": "q = (1/9, 0, 0)", "equivalent_wavevectors": 6, "frequency_cm-1": 43, "speed_km_per_s": 5.0, "lifetime_ps": 5.4, "percent_of_heat": 5.5}, {"branch": 1, "at": "q = (1/9, 0, 1/7)", "equivalent_wavevectors": 12, "frequency_cm-1": 25, "speed_km_per_s": 2.4, "lifetime_ps": 9.6, "percent_of_heat": 3.8}, {"branch": 1, "at": "q = (1/9, 0, 0)", "equivalent_wavevectors": 6, "frequency_cm-1": 19, "speed_km_per_s": 2.5, "lifetime_ps": 9.8, "percent_of_heat": 2.5}, {"branch": 3, "at": "q = (0, 0, 1/7)", "equivalent_wavevectors": 2, "frequency_cm-1": 31, "speed_km_per_s": 5.1, "lifetime_ps": 7.2, "percent_of_heat": 1.9}, {"branch": 2, "at": "q = (0, 0, 1/7)", "equivalent_wavevectors": 2, "frequency_cm-1": 17, "speed_km_per_s": 2.8, "lifetime_ps": 22, "percent_of_heat": 1.8}, {"branch": 1, "at": "q = (0, 0, 1/7)", "equivalent_wavevectors": 2, "frequency_cm-1": 17, "speed_km_per_s": 2.8, "lifetime_ps": 22, "percent_of_heat": 1.8}], "heat_capacity_weighted_anharmonic_linewidth_percent_of_frequency": 5.5, "that_linewidth_without_four_phonon_scattering_percent": 3.6, "cubic_forces_at_classical_thermal_displacements_percent_of_harmonic": 19, "four_phonon_percent_of_heat_carrying_phonons_scattering": 28, "tunnelling_percent_of_conductivity": 28}, "ground_state": {"method": "r²SCAN+U", "program": "dft", "energy_above_hull_meV_per_atom": 0, "magnetic_order": "antiferromagnetic"}, "notes_on_the_results": {"notes": ["The conductivity would be 44% higher without four-phonon scattering, and unchanged in the relaxation-time approximation.", "Our own correction for the longest sound waves, which phono3py's mesh samples poorly, gives 9% of the conductivity.", "Tunnelling isn't calculated again for the mean values without four-phonon scattering, with one isotope of each element and in grains, but is held at 0.40 W/(m K).", "By the fitted force constants, the lowest optical mode at Γ is 54 cm⁻¹, moving the atoms mostly perpendicular to c, with 65% of its kinetic energy on Ba and 23% on O (21% on O1); and the lowest mode of the waves that double the cell, at A, is 40 cm⁻¹, moving the atoms mostly perpendicular to c, with 78% of its kinetic energy on Ba and 15% on Fe. Under 40 cm⁻¹ the fit can be off by tens of cm⁻¹, and can hide a weak instability.", "At 300 K its phonons are strongly damped. Heat then also shifts their frequencies, which is left out, and can change the value by a third or more.", "A separate calculation of its harmonic spectrum, by frozen waves, found no imaginary mode at its own wavevectors.", "The remaining notes are on the crystal's structure and ground state.", "Learned potentials relaxed some other structures of this formula and put them higher, and DFT didn't calculate them, so one may still be lower."]}, "run_times": {"this_property": ["Drawing of randomly displaced supercells: 2 s on 4 vCPUs (AMD EPYC).", "r²SCAN+U single point, 90 runs (spin-polarised): from 9 s (42 atoms, 6 k-points) to 60 s (70 atoms, 4 k-points) on 16 vCPUs, summing to 33 min.", "PBEsol+U single point (14 atoms, 48 k-points, spin-polarised): 11 s on 4 vCPUs (AMD EPYC).", "PBEsol+U single point (14 atoms, 245 k-points, spin-polarised): 9 s on 16 vCPUs (AMD EPYC).", "PBEsol+U relaxation (14 atoms, 48 k-points, spin-polarised, 6 steps): 22 s on 4 vCPUs (AMD EPYC).", "PBEsol+U single point with band energies, 2 runs (14 atoms, 245 k-points, spin-polarised): 14 s (bands at 41 k-points) and 15 s (bands at 74 k-points) on 16 vCPUs (AMD EPYC).", "PBEsol+U DFPT permittivity and Born charges with their ground state (14 atoms, 81 k-points, spin-polarised): 1.7 min on 16 vCPUs (AMD EPYC).", "phono3py and FourPhonon, phonon Boltzmann transport with three-phonon scattering and randomly sampled four-phonon processes, after a fit of force constants to given forces (14 atoms, 567 three-phonon q-points): 3.5 min on 16 vCPUs (AMD EPYC).", "Together these used 10 vCPU-hours."]}}